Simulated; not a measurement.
{"formula": "EuHI", "space_group": "P4/nmm", "property": "magnetic ordering temperature, exchange couplings and magnons", "method": {"name": "r²SCAN+U (U = 5.4 eV on Eu) linear response, with a classical Monte Carlo", "program": "The DFT code and UppASD 6.0.2", "known_error": "It gave 0.5 to 2.9 times the measured one, and came within a quarter for none."}, "notes": ["These values belong to the calculated collinear order, which may well not be the real one, and another order would have others.", "The spins are turned slightly, with all the electrons free to relax, and the energy is mapped on E = −Σ J e·e over pairs of unit vectors, so a positive J favours parallel spins.", "The model leaves out anisotropy, which can hold a collinear order against a small gain.", "The Curie–Weiss temperature is much rougher than an ordering temperature, and can have the wrong sign where couplings compete.", "A coupling's neighbours are the number of such pairs that an atom of its first site has, on average.", "With the same couplings, quantum spins S would have mean-field and Curie–Weiss temperatures (S + 1)/S times as large as these classical ones.", "The model leaves out the spins' dipolar energy, which matters where they order at a few kelvin.", "With a U the couplings and magnons may still be too strong. Classical spins order too low, which can hide that in the temperature.", "The values leave out spin–orbit coupling.", "The remaining notes are on the crystal's structure and ground state.", "r²SCAN can make the volume of a compound of divalent Eu 5% too small.", "r²SCAN puts europium's filled 4f states too high, so the real gap may be much wider than r²SCAN's.", "With spin–orbit coupling a gap in r²SCAN+rVV10 is usually too narrow, so it needn't be nearer the real one than the gap without.", "r²SCAN+rVV10 can choose the wrong magnetic order, or give one to a crystal that really has none."], "caution": "Some of these results are doubtful; see the notes after them.", "values": {"curie_temperature_K": null, "mean_field_temperature_K": null, "curie_weiss_temperature_K": -6.0, "model_keeps_the_order": false, "magnon_bandwidth_meV": null, "mean_spins_with_what_they_induce_μB": {"Eu": 7.0}, "chief_couplings": [{"pair": "Eu–Eu", "distance_Å": 3.88, "neighbours": 4, "J_meV": 0.29}, {"pair": "Eu–Eu", "distance_Å": 4.21, "neighbours": 4, "J_meV": -0.64}, {"pair": "Eu–Eu", "distance_Å": 5.95, "neighbours": 4, "J_meV": -0.05}, {"pair": "Eu–Eu", "distance_Å": 6.55, "neighbours": 4, "J_meV": 0.03}, {"pair": "Eu–Eu", "distance_Å": 7.11, "neighbours": 8, "J_meV": -0.02}]}, "structure": {"origin_choice": 2, "cell": {"a": 4.207, "c": 8.334}, "sites": [["Eu", "2c", 0.25, 0.25, 0.1499], ["H", "2a", 0.75, 0.25, 0], ["I", "2c", 0.25, 0.25, 0.6718]], "relaxed_in": "r²SCAN+rVV10", "starting_structure": "a calculated one, made by putting other elements into a structure from the Materials Project or the Crystallography Open Database and relaxing it with the learned potential PET-OMat"}, "ground_state": {"method": "r²SCAN+rVV10", "program": "dft", "energy_above_hull_meV_per_atom": 0, "magnetic_order": "ferromagnetic"}, "notes_on_the_results": {"notes": ["Europium's couplings are weak, so they can be sensitive to the PAW data, to the U, and to the orbitals on which that acts, which here are orthogonalised pseudo-atomic ones.", "In this calculation it is an insulator.", "All of one atom's couplings add up to: Eu −1.55 meV. The model fades them out between 7 and 14 Å, and each sum is of the faded ones, though the chief couplings are given whole.", "Cooled in UppASD, the model ends in another collinear order, 2.0 meV per spin below this order. In that state the Eu–Eu pairs at 3.88 Å that are parallel in this order have a mean cosine of 0.00, and the Eu–Eu pairs at 4.21 Å that are parallel in this order have a mean cosine of −1.00.", "In a classical Monte Carlo (UppASD) the cooled state orders at 4.8 K, against 9.4 K in mean field. Since that state isn't the collinear order that was calculated, neither of its temperatures is given as a value. Couplings from small turns may not hold so far from the calculated order, so they suggest only that turning some spins would lower it.", "The response is on a k-mesh of 128 points, with a smearing of 0.05 eV."]}, "run_times": {"this_property": ["r²SCAN+U single point (6 atoms, 100 k-points, spin-polarised, light settings): 14 s on 4 vCPUs (Intel Xeon).", "r²SCAN+U single point with exchange couplings (6 atoms, 128 k-points, spin-polarised): 5.3 min on 4 vCPUs (Intel Xeon).", "UppASD, classical Heisenberg Monte Carlo temperature scan with the model's ground state (2 spins and 154 couplings per cell, supercells of some thousands of spins): 2.6 min on 2 vCPUs (AMD EPYC).", "Together these used 27 vCPU-minutes."]}}